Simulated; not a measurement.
{"formula": "RbK4H5", "space_group": "C2/m", "property": "refractive index and optical absorption", "method": {"name": "r²SCAN by independent particles, moved to HSE06's gap, without excitons, local fields, phonons or spin–orbit coupling", "program": "dft", "known_error": "In our tests on 54 crystals with direct gaps over 1.2 eV, it missed the refractive index measured below the gap by 3% on average, while Abbe numbers were about a quarter too high, and absorption near the edge was often only half the measured."}, "notes": ["Coordinates of k are in the reciprocal axes of the conventional cell.", "The remaining notes are on the crystal's structure and ground state.", "The gap in r²SCAN is typically 20 to 30% too narrow, by our tests."], "structure": {"cell": {"a": 13.44, "b": 4.047, "c": 9.935, "beta": 119.48}, "sites": [["Rb", "2a", 0, 0, 0], ["K", "4i", 0.1994, 0, 0.7974], ["K", "4i", 0.3998, 0, 0.5968], ["H", "2c", 0, 0, 0.5], ["H", "4i", 0.203, 0, 0.3066], ["H", "4i", 0.3954, 0, 0.106]], "relaxed_in": "r²SCAN", "starting_structure": "a calculated one from the Alexandria database"}, "values": {"refractive_index_at_long_wavelengths": 1.59, "electronic_permittivity": 2.51, "refractive_index_at_589_nm": 1.63, "birefringence_at_long_wavelengths": 0.0, "birefringence_at_589_nm": 0.0, "abbe_number": 18, "onset_of_direct_absorption_at_1_per_μm_eV": 4.33, "onset_above_band_gap_eV": 0.01, "onset_of_direct_absorption_at_10_per_μm_eV": 4.46, "direct_absorption_at_589_nm_per_μm": 0, "efficiency_of_an_ideal_solar_cell_0.5_μm_thick_by_direct_absorption_percent": 0.0}, "ground_state": {"method": "r²SCAN", "program": "dft", "energy_above_hull_meV_per_atom": 3, "magnetic_order": "none"}, "notes_on_the_results": {"notes": ["Every transition is moved up by 0.61 eV, which makes the least direct gap 4.33 eV, as in HSE06. That is also its band gap, to within 0.02 eV.", "The transition across r²SCAN's least direct gap, at the zone-boundary point k = (0, 0, 0.5), is allowed: its Kane energy 2|p|²/m is 2.35 eV, as a mean over polarisations.", "Up to 11 eV, the mean ε₂, smoothed by 0.1 eV, has peaks of 3.0 at 5.8 eV, 3.7 at 6.7 eV, 2.9 at 8.8 eV and 1.2 at 10.5 eV.", "The onsets share the error of HSE06's gap. In our tests on crystals other than halides to which it gave 4 to 6 eV, HSE06 missed 14 measured band gaps by 0.4 eV on average, nearly always too narrow, and 28 edges of absorption by as much, either way."]}, "run_times": {"this_property": ["HSE06 single point with band energies (10 atoms, 24 k-points, bands at 1 k-point): 7 s on 16 vCPUs (AMD EPYC).", "r²SCAN single point with independent-particle optics (10 atoms, 81 k-points, 69 bands, k·p interpolation between the k-points): 28 s on 4 vCPUs (AMD EPYC).", "r²SCAN single point with independent-particle optics (10 atoms, 81 k-points, 1 k-point for the optics, 23 empty bands): 7 s on 4 vCPUs (AMD EPYC).", "Together these used 4.2 vCPU-minutes."]}}